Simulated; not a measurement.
{"formula": "CsCdInTe3", "space_group": "C2/c", "property": "relaxed structure and ground state", "method": {"name": "PBEsol", "program": "VASP 6.6.1", "in_general": "The crystal is relaxed with density functional theory in VASP, a plane-wave PAW code, using PBEsol, a GGA functional, with spin. DFT starts from a learned potential's guess (PET-MAD or PET-OMat) where that lies near the starting structure, and from the starting structure too where the guess goes far. A few collinear magnetic orders are tried wherever a moment survives, and the relaxation keeps the starting symmetry unless such an order lowers it. All this is at 0 K, for perfectly ordered crystals, without zero-point energy, spin–orbit coupling, a Hubbard U or long-range dispersion forces. VASP gives the energies, forces and stresses, and our own optimiser moves the atoms and the cell, with the stress corrected for the finite cutoff.", "caveats": ["Spin–orbit coupling, which is left out, may narrow this gap. In our tests on 257 tellurides, pooled over methods from PBE and r²SCAN to hybrids and G₀W₀, it took 0.2 eV off the gap in the median, and up to 0.6."]}, "structure": {"cell": {"a": 12.548, "b": 12.547, "c": 24.36, "beta": 97.42}, "sites": [["Cs", "8f", 0.0824, 0.3117, 0.0764], ["Cs", "8f", 0.1674, 0.0615, 0.4236], ["Cd", "4e", 0, 0.4385, 0.25], ["Cd", "4e", 0, 0.9368, 0.25], ["Cd", "8f", 0.249, 0.3125, 0.7495], ["In", "8f", 0.0326, 0.3119, 0.8774], ["In", "8f", 0.2177, 0.0621, 0.6222], ["Te", "8f", 0.0737, 0.1866, 0.5511], ["Te", "8f", 0.0956, 0.0746, 0.179], ["Te", "8f", 0.1185, 0.4491, 0.6793], ["Te", "8f", 0.1311, 0.3011, 0.3215], ["Te", "8f", 0.1547, 0.1757, 0.8199], ["Te", "8f", 0.1758, 0.4359, 0.949]], "relaxed_in": "PBEsol", "starting_structure": "a measured one from the Crystallography Open Database", "before_relaxation": {"space_group": "C2/c", "cell": {"a": 12.523, "b": 12.517, "c": 24.441, "beta": 97.38}, "sites": [["Cs", "8f", 0.0813, 0.3122, 0.0762], ["Cs", "8f", 0.1681, 0.0627, 0.4238], ["Cd", "4e", 0, 0.4395, 0.25], ["Cd", "4e", 0, 0.9357, 0.25], ["Cd", "8f", 0.2478, 0.3127, 0.75], ["In", "8f", 0.0321, 0.3124, 0.8782], ["In", "8f", 0.218, 0.0625, 0.6221], ["Te", "8f", 0.0756, 0.1875, 0.552], ["Te", "8f", 0.0979, 0.0718, 0.1795], ["Te", "8f", 0.1172, 0.4477, 0.6793], ["Te", "8f", 0.1331, 0.3033, 0.3205], ["Te", "8f", 0.1525, 0.1774, 0.8206], ["Te", "8f", 0.1746, 0.4374, 0.9479]]}}, "values": {"volume_Å3_per_atom": 39.62, "density_g_per_cm3": 5.19, "formation_energy_eV_per_atom": -0.604, "band_gap_eV": 1.26, "least_direct_gap_eV": 1.26, "magnetic_order": "none"}, "measured": ["Measured at an unlisted temperature: a = 12.523 Å, b = 12.517 Å, c = 24.441 Å and β = 97.38° (Li et al., Chemistry of Materials, 2013; COD 4001777). The relaxed volume is 0.1% larger. In the measured cell, the relaxed fractional coordinates put every atom within 0.05 Å of its measured place."], "notes_on_the_results": {"notes": ["Relaxed CsCdInTe₃: space group C2/c, 48 atoms in the primitive cell, 39.62 Å³ per atom, 5.19 g/cm³", "Neighbours: Cs1 and Cs2 have 8 Te (6 at 3.79 to 3.91 and 2 at 4.44 to 4.52 Å) and 2 Cs at 4.44 Å. Cd1, Cd2 and Cd3 have 4 Te at 2.79 to 2.82 Å [CdTe₄ tetrahedron, angles 104 to 119°]. In1 and In2 have 4 Te at 2.79 to 2.81 Å [InTe₄ tetrahedron, angles 104 to 121°]. Te1 and Te6 have 2 In at 2.81 Å (104° apart) and 4 Cs (2 at 3.79 to 3.80 and 2 at 4.44 to 4.52 Å). Te2, Te3, Te4 and Te5 have 1 In at 2.79 Å, 2 Cd at 2.79 to 2.82 Å and 2 Cs at 3.88 to 3.91 Å.", "Formation energy: −0.604 eV per atom, from bcc Cs (space group Im-3m), hcp Cd (space group P6_3/mmc), tetragonal In (space group I4/mmm) and trigonal Te (space group P3_121).", "Magnetism: no moments survive from a start with parallel spins.", "Band gap (PBEsol): 1.26 eV, direct, at Γ. Spin–orbit coupling, which is left out, may narrow this gap. In our tests on 257 tellurides, pooled over methods from PBE and r²SCAN to hybrids and G₀W₀, it took 0.2 eV off the gap in the median, and up to 0.6."]}, "run_times": {"this_calculation": ["The learned potential PET-MAD, first guess at the structure, which DFT may not use (48 atoms): 14 s on 4 vCPUs (AMD EPYC).", "VASP, PBEsol single point (48 atoms, 4 k-points, spin-polarised, light settings): 13 min on 32 vCPUs (AMD EPYC).", "The learned potential PET-OMat, finite-difference Hessian to precondition DFT's relaxation, 2 runs (48 atoms): 17 to 21 s each on 4 vCPUs (AMD EPYC).", "VASP, PBEsol relaxation, 2 runs (48 atoms): 36 min (4 k-points, 4 steps) and 44 min (16 k-points, 3 steps) on 32 vCPUs.", "VASP, PBEsol single point with band energies (48 atoms, 9 k-points, bands at 38 k-points): 2.0 h on 32 vCPUs (AMD EPYC).", "Together these used 112 vCPU-hours."]}}